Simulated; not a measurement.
{"material": "amorphous Ga₂Ti₂O₇ on GaN", "family": "amorphous insulators on GaN and silicon carbide", "design": {"channel": "GaN", "host": "Ti", "guest": "Ga", "share": 0.5, "nitrogen": 0}, "what": "one cell of amorphous Ga₂Ti₂O₇", "formula": "Ga20Ti20O70", "method": "Quenched from the melt with the learned potential PET-MAD, which also gave the vibrations, and relaxed with its cell in r²SCAN (our DFT code). The gap with vibrations is from one snapshot, so its difference from the gap at rest is noisy. A gap is at Γ. It passes over one filled level for every 20 anions, and up to as many empty ones that are spread over fewer than ten atoms. The optical permittivity is from r²SCAN in VASP.", "check_against_measurements": {"summary": "Barriers for holes were compared with 18 photoemission values from three groups, mostly of simple oxides on GaN. A change of insulator within one group's values was 0.63 eV off, against 1.03 eV for predicting no change, but among the metal oxides alone it was hardly better than predicting no change. Barriers for electrons failed the same check (1.6 eV off, no better than no change), and oxynitrides, the interface's own dipole and the other properties are unchecked.", "properties": {"barrier for holes": {"bar": "missed, with an error in a change of 0.63 eV, where 0.5 was allowed and predicting no change gives 1.03", "least_change_taken_as_resolved": "0.65 eV"}}, "failed": {"barrier for electrons": "an error in a change of 1.63 eV, against a bar of 0.50 and 1.60 for predicting no change"}}, "known_limit": "Against 12 measured cases on GaN and SiC, ten of this method's conduction edges were within about 0.8 eV, as often high as low. MgO's was about 3 eV too low, and that of an oxide of Al and Ti 1.5 eV too high. So a change in the barrier for electrons between insulators was no better than predicting none.", "caveats": ["By our own rule, a cell is partly crystallised if its cations' strongest Bragg peak is over half a perfect crystal's. Glassy ones have 0.15 to 0.4 of it, and some lie between.", "The hybrid's gaps of these glasses can miss those of real films by about 2 eV either way. Silica's is 9.9 eV against a measured 8.9 (Afanas'ev and Stesmans, 2000), and MgO's barriers on GaN are 2.3 eV for holes and 0.1 for electrons, against a measured 1.2 and 2.8 (Supardan and colleagues, 2019)."], "quench_ps": 15.3, "partly_crystallised": false, "density_g_cm3": 3.947, "optical_permittivity_zz": 3.902, "gap_ev": {"r2scan": 3.664, "hse06": 4.85, "dielectric_dependent_pbe0": 5.683, "dielectric_dependent_pbe0_with_vibrations": 5.374}, "cations": {"Ga": {"anions_around": 4.4, "median_bond_angstrom": 1.883}, "Ti": {"anions_around": 5.2, "median_bond_angstrom": 1.922}}, "largest_force_left_ev_angstrom": 0.049, "structure_from_learned_potential": {"lattice_angstrom": [[11.362, 0.0, 0.0], [0.0, 11.362, 0.0], [0.0, 0.0, 11.362]], "sites_fractional": [["O", 0.6004, 0.896, 0.163], ["O", 0.446, 0.9447, 0.9716], ["O", 0.8175, 0.5566, 0.0787], ["O", 0.7229, 0.0666, 0.5839], ["O", 0.0538, 0.1401, 0.7501], ["Ga", 0.2152, 0.1715, 0.7419], ["O", 0.8024, 0.8688, 0.9496], ["O", 0.0228, 0.7639, 0.0323], ["O", 0.5701, 0.0513, 0.3929], ["Ti", 0.2052, 0.7577, 0.0169], ["O", 0.2711, 0.6635, 0.6307], ["Ga", 0.4628, 0.9723, 0.1288], ["O", 0.6332, 0.3233, 0.6797], ["O", 0.623, 0.5278, 0.4966], ["Ga", 0.0233, 0.132, 0.1703], ["O", 0.95, 0.6224, 0.2492], ["Ga", 0.865, 0.3851, 0.815], ["Ti", 0.7052, 0.8276, 0.2594], ["Ga", 0.9688, 0.6234, 0.0868], ["Ti", 0.3968, 0.032, 0.6002], ["Ga", 0.5871, 0.3787, 0.4318], ["O", 0.7233, 0.2913, 0.4509], ["O", 0.2128, 0.4872, 0.728], ["Ga", 0.6482, 0.4905, 0.6908], ["O", 0.0392, 0.8387, 0.3669], ["O", 0.1973, 0.7802, 0.1869], ["O", 0.2694, 0.8647, 0.4489], ["O", 0.5074, 0.4602, 0.3147], ["O", 0.6888, 0.6477, 0.275], ["O", 0.5051, 0.9167, 0.5838], ["O", 0.7408, 0.3788, 0.2373], ["Ga", 0.9498, 0.126, 0.8796], ["O", 0.3023, 0.5178, 0.1792], ["O", 0.7113, 0.8293, 0.6058], ["O", 0.8727, 0.291, 0.6696], ["O", 0.1771, 0.2241, 0.5826], ["Ti", 0.3582, 0.5734, 0.7548], ["Ti", 0.5055, 0.7806, 0.9299], ["Ti", 0.8992, 0.4199, 0.5347], ["O", 0.383, 0.702, 0.0241], ["Ti", 0.7753, 0.9006, 0.8036], ["O", 0.3907, 0.6418, 0.3604], ["O", 0.8067, 0.5138, 0.6349], ["O", 0.377, 0.3387, 0.0516], ["O", 0.0979, 0.0184, 0.2641], ["Ti", 0.8104, 0.6946, 0.6367], ["O", 0.4749, 0.4832, 0.6968], ["Ga", 0.3146, 0.0004, 0.8892], ["Ti", 0.5624, 0.7813, 0.6741], ["O", 0.44, 0.72, 0.7906], ["O", 0.9237, 0.2806, 0.9319], ["O", 0.8317, 0.0481, 0.8049], ["O", 0.8989, 0.6911, 0.4987], ["Ti", 0.0113, 0.6848, 0.3895], ["Ga", 0.0162, 0.1768, 0.586], ["O", 0.1514, 0.2217, 0.1143], ["Ti", 0.9397, 0.9814, 0.3703], ["Ti", 0.3488, 0.4744, 0.3218], ["Ga", 0.4722, 0.3029, 0.6672], ["O", 0.8935, 0.1189, 0.2852], ["O", 0.7831, 0.9243, 0.3877], ["O", 0.2644, 0.1493, 0.9084], ["Ti", 0.7946, 0.5282, 0.2459], ["Ti", 0.1169, 0.5102, 0.8643], ["O", 0.3569, 0.4952, 0.8998], ["Ti", 0.1993, 0.8909, 0.2941], ["O", 0.4851, 0.1356, 0.6633], ["O", 0.9704, 0.5073, 0.8157], ["O", 0.9793, 0.0382, 0.5071], ["Ti", 0.4065, 0.5236, 0.0531], ["Ga", 0.3084, 0.2397, 0.1576], ["O", 0.8512, 0.8585, 0.1941], ["O", 0.6266, 0.6966, 0.965], ["Ga", 0.4252, 0.0691, 0.3345], ["O", 0.975, 0.0486, 0.0301], ["O", 0.2134, 0.8957, 0.9536], ["O", 0.306, 0.3037, 0.3065], ["Ga", 0.7326, 0.2214, 0.6028], ["Ga", 0.0457, 0.3403, 0.0439], ["Ti", 0.5536, 0.6439, 0.4044], ["Ga", 0.3087, 0.3159, 0.9098], ["Ga", 0.1803, 0.531, 0.5709], ["Ga", 0.6864, 0.5468, 0.9809], ["O", 0.1604, 0.6444, 0.4376], ["O", 0.0308, 0.4825, 0.5688], ["O", 0.2705, 0.4417, 0.4713], ["O", 0.0641, 0.504, 0.04], ["Ga", 0.9207, 0.8919, 0.0532], ["O", 0.3337, 0.1065, 0.4605], ["O", 0.3366, 0.2894, 0.7523], ["Ti", 0.8602, 0.2886, 0.3162], ["O", 0.4569, 0.3093, 0.5048], ["O", 0.3564, 0.9401, 0.2519], ["O", 0.9583, 0.3002, 0.183], ["O", 0.8795, 0.4598, 0.3764], ["Ga", 0.2921, 0.2731, 0.4709], ["O", 0.5575, 0.502, 0.0673], ["O", 0.1836, 0.656, 0.8946], ["O", 0.8799, 0.7771, 0.7462], ["O", 0.6577, 0.6529, 0.7114], ["Ti", 0.6545, 0.9595, 0.4907], ["O", 0.2896, 0.012, 0.7238], ["O", 0.7202, 0.4568, 0.8513], ["Ti", 0.3168, 0.7217, 0.4864], ["O", 0.477, 0.7001, 0.5485], ["O", 0.4327, 0.1306, 0.1798], ["O", 0.1496, 0.3525, 0.9089], ["O", 0.6012, 0.8018, 0.3926], ["O", 0.6036, 0.873, 0.809], ["O", 0.9531, 0.2717, 0.4621]]}, "structure_after_r2scan": {"lattice_angstrom": [[11.12, -0.012, 0.083], [-0.012, 11.415, 0.012], [0.083, 0.012, 11.509]], "sites_fractional": [["O", 0.6174, 0.9269, 0.1543], ["O", 0.4436, 0.9417, 0.9684], ["O", 0.8054, 0.5489, 0.1021], ["O", 0.7239, 0.0698, 0.5927], ["O", 0.0522, 0.1441, 0.7452], ["Ga", 0.2186, 0.1705, 0.744], ["O", 0.7998, 0.8581, 0.9652], ["O", 0.0192, 0.7526, 0.037], ["O", 0.5809, 0.0689, 0.3957], ["Ti", 0.2003, 0.7503, 0.013], ["O", 0.2747, 0.6537, 0.6241], ["Ga", 0.4682, 0.9801, 0.1199], ["O", 0.6257, 0.3194, 0.7064], ["O", 0.6522, 0.5383, 0.4064], ["Ga", 0.0367, 0.1114, 0.1601], ["O", 0.9388, 0.6302, 0.259], ["Ga", 0.8607, 0.3782, 0.828], ["Ti", 0.7142, 0.8549, 0.2547], ["Ga", 0.9582, 0.6159, 0.1001], ["Ti", 0.3878, 0.0305, 0.5956], ["Ga", 0.5988, 0.373, 0.4026], ["O", 0.7301, 0.3031, 0.4746], ["O", 0.2079, 0.4838, 0.731], ["Ga", 0.6446, 0.4873, 0.722], ["O", 0.0494, 0.8358, 0.3686], ["O", 0.2037, 0.77, 0.1819], ["O", 0.281, 0.8496, 0.443], ["O", 0.4819, 0.4125, 0.2958], ["O", 0.6947, 0.6892, 0.2578], ["O", 0.5039, 0.92, 0.5836], ["O", 0.7286, 0.3756, 0.2643], ["Ga", 0.9521, 0.1252, 0.8779], ["O", 0.2875, 0.5167, 0.1788], ["O", 0.7039, 0.8152, 0.5831], ["O", 0.8645, 0.298, 0.6835], ["O", 0.1926, 0.2155, 0.5833], ["Ti", 0.3504, 0.5736, 0.7594], ["Ti", 0.4983, 0.7776, 0.9234], ["Ti", 0.891, 0.4158, 0.5443], ["O", 0.3773, 0.6981, 0.0183], ["Ti", 0.7733, 0.8951, 0.8213], ["O", 0.4057, 0.6355, 0.3472], ["O", 0.7826, 0.5141, 0.6259], ["O", 0.3704, 0.3378, 0.0548], ["O", 0.1164, 0.0054, 0.2513], ["Ti", 0.8043, 0.694, 0.6355], ["O", 0.4737, 0.4885, 0.6946], ["Ga", 0.3084, 0.9969, 0.8884], ["Ti", 0.5594, 0.7805, 0.6675], ["O", 0.4318, 0.7231, 0.7837], ["O", 0.9193, 0.2743, 0.9413], ["O", 0.8301, 0.042, 0.816], ["O", 0.9028, 0.6892, 0.5038], ["Ti", 0.0138, 0.6833, 0.3916], ["Ga", 0.0299, 0.1704, 0.5779], ["O", 0.1434, 0.224, 0.1144], ["Ti", 0.9519, 0.9803, 0.3612], ["Ti", 0.3381, 0.4668, 0.3195], ["Ga", 0.4685, 0.3083, 0.6621], ["O", 0.9194, 0.1291, 0.2784], ["O", 0.792, 0.9357, 0.3922], ["O", 0.2604, 0.1466, 0.9094], ["Ti", 0.7769, 0.5324, 0.2788], ["Ti", 0.1089, 0.5089, 0.8662], ["O", 0.36, 0.4901, 0.9005], ["Ti", 0.2119, 0.8779, 0.288], ["O", 0.474, 0.1387, 0.6509], ["O", 0.9596, 0.5063, 0.8187], ["O", 0.9961, 0.0368, 0.4957], ["Ti", 0.3954, 0.5208, 0.0565], ["Ga", 0.3042, 0.2417, 0.1646], ["O", 0.874, 0.8917, 0.203], ["O", 0.6203, 0.6933, 0.9598], ["Ga", 0.4355, 0.0594, 0.3305], ["O", 0.9871, 0.0417, 0.0202], ["O", 0.2072, 0.8898, 0.9538], ["O", 0.274, 0.3004, 0.3094], ["Ga", 0.7253, 0.225, 0.6179], ["Ga", 0.0405, 0.3431, 0.0499], ["Ti", 0.5626, 0.6773, 0.3834], ["Ga", 0.307, 0.3141, 0.9128], ["Ga", 0.1786, 0.5221, 0.5728], ["Ga", 0.682, 0.5489, 0.9996], ["O", 0.1656, 0.631, 0.4291], ["O", 0.0227, 0.4857, 0.58], ["O", 0.2765, 0.4373, 0.4769], ["O", 0.0586, 0.5067, 0.0391], ["Ga", 0.9287, 0.8891, 0.0532], ["O", 0.3358, 0.099, 0.4504], ["O", 0.3369, 0.2898, 0.7575], ["Ti", 0.8759, 0.297, 0.3197], ["O", 0.4688, 0.3116, 0.5013], ["O", 0.3729, 0.9295, 0.2476], ["O", 0.9554, 0.3389, 0.1942], ["O", 0.8855, 0.4629, 0.3855], ["Ga", 0.3034, 0.2675, 0.4665], ["O", 0.5484, 0.5092, 0.0839], ["O", 0.1872, 0.6525, 0.886], ["O", 0.8689, 0.7802, 0.746], ["O", 0.6518, 0.654, 0.7161], ["Ti", 0.6571, 0.9703, 0.4927], ["O", 0.2849, 0.0092, 0.7262], ["O", 0.7173, 0.4591, 0.8693], ["Ti", 0.321, 0.7058, 0.4782], ["O", 0.4887, 0.6988, 0.5337], ["O", 0.4279, 0.1309, 0.1808], ["O", 0.1451, 0.354, 0.9129], ["O", 0.5915, 0.8364, 0.3763], ["O", 0.6034, 0.8708, 0.8031], ["O", 0.961, 0.2735, 0.4713]]}, "run_times": ["r²SCAN and HSE06 on the channel's crystal in our DFT code (4 atoms): 11 s on 16 vCPUs (Intel Xeon).", "melt, quench and vibrations of the glass with PET-MAD, 6 runs (110 atoms): 2,395 to 4,242 s each on 4 vCPUs (AMD EPYC).", "r²SCAN relaxation of the glass in our DFT code, 6 runs (110 atoms): 220 to 949 s each on 16 vCPUs (AMD EPYC, Intel Xeon).", "levels of the glass in our DFT code, once with HSE06 and twice with dielectric-dependent PBE0, 6 runs (110 atoms): 337 to 811 s each on 16 vCPUs (AMD EPYC, Intel Xeon).", "melt and quench of the insulator on the channel with PET-MAD, 10 runs (298 atoms): 1,313 to 3,995 s each on 16 vCPUs (AMD EPYC).", "r²SCAN relaxation of the stack in our DFT code, 10 runs (388 atoms): 350 to 1,284 s each on 16 vCPUs (AMD EPYC, Intel Xeon)."]}